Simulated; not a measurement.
{"formula": "Ag(BF4)2", "space_group": "C2/m", "property": "infrared spectrum", "method": {"name": "r²SCAN+rVV10, from the harmonic vibrations at Γ and the Born charges, with those charges from Berry phases, and with the electronic permittivity in HSE06", "program": "dft", "known_error": "In our tests of r²SCAN on 200 measured infrared and Raman lines of 41 crystals, half of the frequencies were within 1.6% and nine in ten within 7%, soft ones worst, but no intensity was compared with a measurement; none of those tests was on a magnet."}, "notes": ["In our tests HSE06's electronic permittivity was 5% below the measured one in MnO, and 7 to 25% below PBEsol+U's in four oxides.", "By symmetry, the optical modes are 9Ag + 6Bg, seen in Raman spectra alone; and 6Au + 9Bu, seen in infrared spectra alone.", "Only a few kinds of bond are examined in naming a mode's motion, so it may also stretch others.", "The lines are at their harmonic, transverse frequencies. Stability away from Γ wasn't calculated. Intensities are areas, averaged over directions and for a mole of the formula as it's written. A relative one has the largest as 100, and is null where symmetry forbids the line. Brackets give the direction of the field that is absorbed. Only the main shares of the kinetic energy are given.", "The remaining notes are on the crystal's structure and ground state.", "Without a U, the gap in r²SCAN+rVV10 of a compound with moments on an open d shell can be several times too narrow.", "r²SCAN+rVV10 can choose the wrong magnetic order, or give one to a crystal that really has none."], "caution": "Some of these results are doubtful; see the notes after them.", "values": {"infrared_active_lines": 15, "strongest_line_cm-1": 1048, "its_intensity_km_per_mol": 1928, "total_intensity_km_per_mol": 5880, "highest_polar_longitudinal_frequency_cm-1": 1272, "lines": [{"frequency_cm-1": 27, "symmetry": "Bg", "relative_intensity": null, "raman_active": true, "kinetic_energy": "F 100%", "motion": "turns BF₄ groups"}, {"frequency_cm-1": 69, "symmetry": "Au (∥ b)", "relative_intensity": 0, "raman_active": false, "kinetic_energy": "F 95%", "motion": "turns BF₄ groups"}, {"frequency_cm-1": 89, "symmetry": "Bu (⊥ b)", "relative_intensity": 2, "raman_active": false, "kinetic_energy": "F 66%, Ag 32%"}, {"frequency_cm-1": 104, "symmetry": "Bg", "relative_intensity": null, "raman_active": true, "kinetic_energy": "F 97%"}, {"frequency_cm-1": 115, "symmetry": "Ag", "relative_intensity": null, "raman_active": true, "kinetic_energy": "F 93%", "motion": "shifts BF₄ groups"}, {"frequency_cm-1": 129, "symmetry": "Bg", "relative_intensity": null, "raman_active": true, "kinetic_energy": "F 93%"}, {"frequency_cm-1": 135, "symmetry": "Au (∥ b)", "relative_intensity": 0, "raman_active": false, "kinetic_energy": "F 96%", "motion": "turns BF₄ groups"}, {"frequency_cm-1": 151, "symmetry": "Bu (⊥ b)", "relative_intensity": 5, "raman_active": false, "kinetic_energy": "Ag 53%, F 45%"}, {"frequency_cm-1": 165, "symmetry": "Ag", "relative_intensity": null, "raman_active": true, "kinetic_energy": "F 89%", "motion": "shifts BF₄ groups"}, {"frequency_cm-1": 182, "symmetry": "Au (∥ b)", "relative_intensity": 5, "raman_active": false, "kinetic_energy": "Ag 52%, F 46%"}, {"frequency_cm-1": 235, "symmetry": "Ag", "relative_intensity": null, "raman_active": true, "kinetic_energy": "F 94%"}, {"frequency_cm-1": 254, "symmetry": "Bu (⊥ b)", "relative_intensity": 7, "raman_active": false, "kinetic_energy": "F 69%, Ag 29%"}, {"frequency_cm-1": 325, "symmetry": "Bg", "relative_intensity": null, "raman_active": true, "kinetic_energy": "F 100%", "motion": "bends BF₄ groups"}, {"frequency_cm-1": 346, "symmetry": "Au (∥ b)", "relative_intensity": 0, "raman_active": false, "kinetic_energy": "F 100%", "motion": "bends BF₄ groups"}, {"frequency_cm-1": 366, "symmetry": "Ag", "relative_intensity": null, "raman_active": true, "kinetic_energy": "F 99%", "motion": "bends BF₄ groups"}, {"frequency_cm-1": 385, "symmetry": "Bu (⊥ b)", "relative_intensity": 0, "raman_active": false, "kinetic_energy": "F 93%", "motion": "bends BF₄ groups"}, {"frequency_cm-1": 495, "symmetry": "Bu (⊥ b)", "relative_intensity": 0, "raman_active": false, "kinetic_energy": "F 91%", "motion": "bends BF₄ groups"}, {"frequency_cm-1": 500, "symmetry": "Ag", "relative_intensity": null, "raman_active": true, "kinetic_energy": "F 90%", "motion": "bends BF₄ groups"}, {"frequency_cm-1": 505, "symmetry": "Bg", "relative_intensity": null, "raman_active": true, "kinetic_energy": "F 94%", "motion": "bends BF₄ groups"}, {"frequency_cm-1": 512, "symmetry": "Au (∥ b)", "relative_intensity": 0, "raman_active": false, "kinetic_energy": "F 87%", "motion": "bends BF₄ groups"}, {"frequency_cm-1": 537, "symmetry": "Ag", "relative_intensity": null, "raman_active": true, "kinetic_energy": "F 97%", "motion": "bends BF₄ groups"}, {"frequency_cm-1": 543, "symmetry": "Bu (⊥ b)", "relative_intensity": 7, "raman_active": false, "kinetic_energy": "F 94%", "motion": "bends BF₄ groups"}, {"frequency_cm-1": 671, "symmetry": "Bu (⊥ b)", "relative_intensity": 72, "raman_active": false, "kinetic_energy": "B 61%, F 39%", "motion": "stretches B–F"}, {"frequency_cm-1": 717, "symmetry": "Ag", "relative_intensity": null, "raman_active": true, "kinetic_energy": "F 51%, B 49%", "motion": "stretches B–F"}, {"frequency_cm-1": 838, "symmetry": "Bu (⊥ b)", "relative_intensity": 48, "raman_active": false, "kinetic_energy": "F 71%, B 29%", "motion": "stretches B–F"}, {"frequency_cm-1": 852, "symmetry": "Ag", "relative_intensity": null, "raman_active": true, "kinetic_energy": "F 62%, B 38%", "motion": "stretches B–F"}, {"frequency_cm-1": 1034, "symmetry": "Bg", "relative_intensity": null, "raman_active": true, "kinetic_energy": "B 84%, F 16%", "motion": "stretches B–F antisymmetrically"}, {"frequency_cm-1": 1048, "symmetry": "Au (∥ b)", "relative_intensity": 100, "raman_active": false, "kinetic_energy": "B 78%, F 22%", "motion": "stretches B–F antisymmetrically"}, {"frequency_cm-1": 1185, "symmetry": "Ag", "relative_intensity": null, "raman_active": true, "kinetic_energy": "B 76%, F 24%", "motion": "stretches B–F antisymmetrically"}, {"frequency_cm-1": 1186, "symmetry": "Bu (⊥ b)", "relative_intensity": 56, "raman_active": false, "kinetic_energy": "B 75%, F 25%", "motion": "stretches B–F antisymmetrically"}]}, "structure": {"cell": {"a": 8.706, "b": 5.93, "c": 4.756, "beta": 92.8}, "sites": [["Ag", "2a", 0, 0, 0], ["B", "4i", 0.3182, 0, 0.671], ["F", "4i", 0.1465, 0, 0.67], ["F", "4i", 0.3519, 0, 0.3964], ["F", "8j", 0.1334, 0.3076, 0.1838]], "relaxed_in": "r²SCAN+rVV10", "starting_structure": "a calculated one from the Alexandria database"}, "ground_state": {"method": "r²SCAN+rVV10", "program": "dft", "energy_above_hull_meV_per_atom": 11, "magnetic_order": "ferromagnetic", "kind_of_order_is_decided_in_this_method": false}, "notes_on_the_results": {"notes": ["The Born charges, as means over directions and each element's atoms, are 2.40 for Ag, 2.67 for B and −0.97 for F. A line's dipole needn't follow from the mean Born charges, since their principal values run from 1.96 to 2.87 for Ag, from 2.08 to 3.12 for B and from −1.94 to −0.49 for F.", "The lowest vibration at Γ, at 27 cm⁻¹, is too near zero to tell whether the crystal would distort.", "The remaining notes are on the crystal's structure and ground state.", "The crystal's relaxation moved far from the starting structure.", "The magnetic order is undecided, since the lowest states are too close to rank with confidence.", "The gap depends on the order: in r²SCAN+rVV10 and on the same k-points, another state, with opposed spins and no net moment, has a gap that is 0.16 eV wider."]}, "run_times": {"this_property": ["r²SCAN+rVV10 finite-difference Γ-point phonons with their ground state (11 atoms, 192 k-points, spin-polarised): 2.7 min on 16 vCPUs (Intel Xeon).", "r²SCAN+rVV10 single point with Berry-phase polarisation, 21 runs (11 atoms, 392 k-points, spin-polarised): 15 to 46 s each on 16 vCPUs, summing to 9.3 min.", "HSE06 single point (11 atoms, 64 k-points, spin-polarised): 28 s on 16 vCPUs (Intel Xeon).", "HSE06 DFPT permittivity and Born charges with their ground state (11 atoms, 64 k-points, further k-points of its own for the field's response, spin-polarised): 15 min on 16 vCPUs (Intel Xeon).", "Together these used 7.3 vCPU-hours."]}}